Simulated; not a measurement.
{"formula": "CaMg2Zn2Sn2", "space_group": "R-3m", "property": "Mössbauer parameters", "of": {"nucleus": "119Sn"}, "method": {"name": "r²SCAN", "program": "dft", "known_error": "In our tests its isomer shifts missed 27 measured ones by 0.12 mm/s on average, and its splittings were typically a quarter off, and too large for tin(II)."}, "notes": ["The parameters are for atoms at rest. Velocities are for the γ ray of 23.87 keV. The splitting has the sign of eQVzz, for the excited level's tabulated quadrupole moment Q of −132 mb (Stone, IAEA, INDC(NDS)-0833, 2021).", "The isomer shift is against CaSnO₃ or SnO₂, from the density at the nucleus by a straight line that is fitted to the measured shifts of 27 sites. How well it ranks similar crystals hasn't been tested.", "Spin–orbit coupling is left out, which can move the gradients at and beside Sn. In our tests it moved some heavy elements' by next to nothing, and Bi's in Bi₂Se₃ by over half.", "The remaining notes are on the crystal's structure and ground state.", "r²SCAN puts grey tin, the reference for Sn, about 0.1 eV per atom too far below white tin, the metal (against the real difference in Mehl et al., arXiv:2010.07168). So a metal's formation energy can be about 0.1 eV too high for each Sn atom, as our fit to measured intermetallics also finds, with a wide scatter. That changes its energy above the hull only where elemental Sn is a competing phase."], "structure": {"cell": {"a": 4.635, "c": 25.367}, "sites": [["Ca", "3a", 0, 0, 0], ["Mg", "6c", 0, 0, 0.1384], ["Zn", "6c", 0, 0, 0.4486], ["Sn", "6c", 0, 0, 0.2571]], "relaxed_in": "r²SCAN", "starting_structure": "a calculated one from the Alexandria database"}, "values": {"sites": {"Sn": {"isomer_shift_mm_per_s": 1.98, "quadrupole_splitting_mm_per_s": 0.32, "Vzz_1e21_V_per_m2": -3.84, "asymmetry": 0, "Vzz_axis": "along c (towards a neighbouring Mg)"}}}, "ground_state": {"method": "r²SCAN", "program": "dft", "energy_above_hull_meV_per_atom": 101, "magnetic_order": "none"}, "notes_on_the_results": {"notes": ["By Löwdin's projections, Sn's valence shell holds 1.65 s and 3.94 p electrons, of which the p orbital along the axis of Vzz holds 1.32 electrons, and the two across it 1.31 each on average. These counts move charge from anions to cations, so they compare only between sites with like neighbours, and to about 0.03 electron. In our tests an imbalance of under 0.2 electron followed the gradient poorly. In a few test crystals an s electron was worth about +3.6 mm/s of shift, and a p electron −0.4."]}, "run_times": {"this_property": ["r²SCAN single point with electric field gradients (7 atoms, 2,916 k-points): 12 s on 16 vCPUs (AMD EPYC).", "r²SCAN single point with electric field gradients (7 atoms, 1,372 k-points): 21 s on 4 vCPUs (AMD EPYC).", "r²SCAN single point (7 atoms, 578 k-points): 17 s on 4 vCPUs (AMD EPYC).", "Together these used 5.7 vCPU-minutes."]}}